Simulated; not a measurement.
{"series": "On fluorinated monoclinic HfO₂(-111), with 18.3 F per nm², ZnL₂ hands one L to one Hf atom, and leaves with one of the surface's halogen atoms", "what_changes": "the ligand L", "about": "These values are gathered from the members' own records, and the series may have further members that aren't given here. A pair of members is compared in the methods that have both. The methods disagree on it if two put it in opposite orders, each by more than any stated margin, and it's otherwise too close to tell if one is within that margin. Signs are counted likewise. A percentage is null where the mean size is within the margin. Agreement between methods doesn't show that they're right.", "quantities": [{"quantity": "the largest rise on the whole way from the reactants to the products, any desorption included, in eV", "methods_and_checks": ["A model of a step in thermal atomic layer etching. Materials and reagents are varied systematically, so this pair needn't be a known or workable etch. A star marks what is bound to the surface. Each gas is the one written molecule, though some would condense or form dimers, as those of Al and Ga do strongly. Plane-wave PAW DFT on slabs in the DFT code, with no zero-point terms. A learned potential proposed the structures, r²SCAN+rVV10 converged them, and any other method is a single point on those. This sort missed our check against the temperatures at which chlorosilanes begin to exchange Cl for F on fluoride powders, which tests only an order. Over 14 cases, the path's highest point over the free reagent in r²SCAN+rVV10 put 16 of 22 like pairs (73%) in the measured order, where the mark was 75% and chance gives 50%. No other reagent or sort of surface was tested. Si(CH₃)₄, which doesn't react, lay above SiCl₄ on 5 of the 5 fluorides that have both values, where the mark was 5 of 6. No single step's measured barrier was found. RPBE has no dispersion term, so can put a state that dispersion binds, as it does a large adsorbed molecule, far too high. The methods' agreement is therefore also counted without it. A search with twice the effort and another seed led DFT to a highest saddle or a product over 0.1 eV lower in 8 of 28 repeated cases (by up to 1.19 eV), and to another sort of outcome in 3. On bare oxides alone, it found a lower one in 4 of 7. "], "members": [{"member": "CH₃", "note": "F* + Zn(CH₃)₂ → CH₃* + ZnF(CH₃). Zn goes to a terminal F of the same Hf atom. In r²SCAN+rVV10 this path's own products lie 0.9 eV above the saddle. It's on the prepared surface, which can rebuild to a lower form. In r²SCAN+rVV10 it is the leaving molecule's desorption (with any later settling of the surface), after the exchange, from the most strongly bound state that a separate search found, into which no path was calculated. Along the path alone it's 1.68 eV. Its own record lists a doubt.", "r²SCAN+rVV10": 2.03, "HSE06-D3(BJ)": 2.22, "rev-vdW-DF2": 1.9, "RPBE": 2.2, "ωB97M-V": 1.94}, {"member": "C₂H₅", "note": "F* + Zn(C₂H₅)₂ → C₂H₅* + ZnF(C₂H₅). Zn goes to a bridging F that isn't bonded to that Hf atom. The path starts after a move of one of the surface's F, whose barrier is unknown. In r²SCAN+rVV10 this path's own products lie 1.5 eV above the saddle. It's on the prepared surface, which can rebuild to a lower form. In r²SCAN+rVV10 it is the leaving molecule's desorption (with any later settling of the surface), after the exchange, from the most strongly bound state that a separate search found, into which no path was calculated. Along the path alone it's 1.73 eV. Its own record lists a doubt. ", "r²SCAN+rVV10": 2.15, "HSE06-D3(BJ)": 2.28, "rev-vdW-DF2": 1.97, "RPBE": 2.09, "ωB97M-V": 2.08}], "agreement": {"margin": 0.03, "all methods but RPBE": {"on_each_member's_sign": {"agree": 2, "disagree": 0}, "on_each_pair's_order": {"agree": 1, "disagree": 0}}, "all methods": {"on_each_member's_sign": {"agree": 2, "disagree": 0}, "on_each_pair's_order": {"agree": 0, "disagree": 1}}, "HSE06-D3(BJ) against r²SCAN+rVV10": {"on_each_member's_sign": {"agree": 2, "disagree": 0}, "on_each_pair's_order": {"agree": 1, "disagree": 0}, "mean_difference": 0.16, "mean_absolute_difference_as_percent_of_the_mean_size": 7.7, "mean_absolute_difference_in_changes_between_members_as_percent_of_their_mean_size": 50.0}, "rev-vdW-DF2 against r²SCAN+rVV10": {"on_each_member's_sign": {"agree": 2, "disagree": 0}, "on_each_pair's_order": {"agree": 1, "disagree": 0}, "mean_difference": -0.155, "mean_absolute_difference_as_percent_of_the_mean_size": 7.4, "mean_absolute_difference_in_changes_between_members_as_percent_of_their_mean_size": 41.7}, "ωB97M-V against r²SCAN+rVV10": {"on_each_member's_sign": {"agree": 2, "disagree": 0}, "on_each_pair's_order": {"agree": 1, "disagree": 0}, "mean_difference": -0.08, "mean_absolute_difference_as_percent_of_the_mean_size": 3.8, "mean_absolute_difference_in_changes_between_members_as_percent_of_their_mean_size": 16.7}, "RPBE against r²SCAN+rVV10": {"on_each_member's_sign": {"agree": 2, "disagree": 0}, "on_each_pair's_order": {"agree": 0, "disagree": 1}, "mean_difference": 0.055, "mean_absolute_difference_as_percent_of_the_mean_size": 5.5, "mean_absolute_difference_in_changes_between_members_as_percent_of_their_mean_size": 191.7}}}, {"quantity": "the adsorption energy, in eV", "methods_and_checks": ["A model of a step in thermal atomic layer etching. Materials and reagents are varied systematically, so this pair needn't be a known or workable etch. A star marks what is bound to the surface. Each gas is the one written molecule, though some would condense or form dimers, as those of Al and Ga do strongly. Plane-wave PAW DFT on slabs in the DFT code, with no zero-point terms. A learned potential proposed the structures, r²SCAN+rVV10 converged them, and any other method is a single point on those. This sort missed our check against the temperatures at which chlorosilanes begin to exchange Cl for F on fluoride powders, which tests only an order. Over 14 cases, the path's highest point over the free reagent in r²SCAN+rVV10 put 16 of 22 like pairs (73%) in the measured order, where the mark was 75% and chance gives 50%. No other reagent or sort of surface was tested. Si(CH₃)₄, which doesn't react, lay above SiCl₄ on 5 of the 5 fluorides that have both values, where the mark was 5 of 6. No single step's measured barrier was found. RPBE has no dispersion term, so can put a state that dispersion binds, as it does a large adsorbed molecule, far too high. The methods' agreement is therefore also counted without it. A search with twice the effort and another seed led DFT to a highest saddle or a product over 0.1 eV lower in 8 of 28 repeated cases (by up to 1.19 eV), and to another sort of outcome in 3. On bare oxides alone, it found a lower one in 4 of 7. "], "members": [{"member": "CH₃", "note": "F* + Zn(CH₃)₂ → CH₃* + ZnF(CH₃). It's on the prepared surface, which can rebuild to a lower form. Its own record lists a doubt.", "r²SCAN+rVV10": -0.46, "HSE06-D3(BJ)": -0.51, "rev-vdW-DF2": -0.31, "RPBE": 0.35, "ωB97M-V": -0.46}, {"member": "C₂H₅", "note": "F* + Zn(C₂H₅)₂ → C₂H₅* + ZnF(C₂H₅). It's on the prepared surface, which can rebuild to a lower form. Its own record lists a doubt.", "r²SCAN+rVV10": -0.66, "HSE06-D3(BJ)": -0.73, "rev-vdW-DF2": -0.43, "RPBE": 0.69, "ωB97M-V": -0.63}], "agreement": {"margin": 0.03, "all methods but RPBE": {"on_each_member's_sign": {"agree": 2, "disagree": 0}, "on_each_pair's_order": {"agree": 1, "disagree": 0}}, "all methods": {"on_each_member's_sign": {"agree": 0, "disagree": 2}, "on_each_pair's_order": {"agree": 0, "disagree": 1}}, "HSE06-D3(BJ) against r²SCAN+rVV10": {"on_each_member's_sign": {"agree": 2, "disagree": 0}, "on_each_pair's_order": {"agree": 1, "disagree": 0}, "mean_difference": -0.06, "mean_absolute_difference_as_percent_of_the_mean_size": 10.7, "mean_absolute_difference_in_changes_between_members_as_percent_of_their_mean_size": 10.0}, "rev-vdW-DF2 against r²SCAN+rVV10": {"on_each_member's_sign": {"agree": 2, "disagree": 0}, "on_each_pair's_order": {"agree": 1, "disagree": 0}, "mean_difference": 0.19, "mean_absolute_difference_as_percent_of_the_mean_size": 33.9, "mean_absolute_difference_in_changes_between_members_as_percent_of_their_mean_size": 40.0}, "ωB97M-V against r²SCAN+rVV10": {"on_each_member's_sign": {"agree": 2, "disagree": 0}, "on_each_pair's_order": {"agree": 1, "disagree": 0}, "mean_difference": 0.015, "mean_absolute_difference_as_percent_of_the_mean_size": 2.7, "mean_absolute_difference_in_changes_between_members_as_percent_of_their_mean_size": 15.0}, "RPBE against r²SCAN+rVV10": {"on_each_member's_sign": {"agree": 0, "disagree": 2}, "on_each_pair's_order": {"agree": 0, "disagree": 1}, "mean_difference": 1.08, "mean_absolute_difference_as_percent_of_the_mean_size": 192.9, "mean_absolute_difference_in_changes_between_members_as_percent_of_their_mean_size": 270.0}}}, {"quantity": "the reaction energy, in eV", "methods_and_checks": ["A model of a step in thermal atomic layer etching. Materials and reagents are varied systematically, so this pair needn't be a known or workable etch. A star marks what is bound to the surface. Each gas is the one written molecule, though some would condense or form dimers, as those of Al and Ga do strongly. Plane-wave PAW DFT on slabs in the DFT code, with no zero-point terms. A learned potential proposed the structures, r²SCAN+rVV10 converged them, and any other method is a single point on those. This sort missed our check against the temperatures at which chlorosilanes begin to exchange Cl for F on fluoride powders, which tests only an order. Over 14 cases, the path's highest point over the free reagent in r²SCAN+rVV10 put 16 of 22 like pairs (73%) in the measured order, where the mark was 75% and chance gives 50%. No other reagent or sort of surface was tested. Si(CH₃)₄, which doesn't react, lay above SiCl₄ on 5 of the 5 fluorides that have both values, where the mark was 5 of 6. No single step's measured barrier was found. RPBE has no dispersion term, so can put a state that dispersion binds, as it does a large adsorbed molecule, far too high. The methods' agreement is therefore also counted without it. A search with twice the effort and another seed led DFT to a highest saddle or a product over 0.1 eV lower in 8 of 28 repeated cases (by up to 1.19 eV), and to another sort of outcome in 3. On bare oxides alone, it found a lower one in 4 of 7. "], "members": [{"member": "CH₃", "note": "F* + Zn(CH₃)₂ → CH₃* + ZnF(CH₃). It's on the prepared surface, which can rebuild to a lower form. Its own record lists a doubt.", "r²SCAN+rVV10": 1.23, "HSE06-D3(BJ)": 1.13, "rev-vdW-DF2": 1.19, "RPBE": 1.33, "ωB97M-V": 1.18}, {"member": "C₂H₅", "note": "F* + Zn(C₂H₅)₂ → C₂H₅* + ZnF(C₂H₅). It's on the prepared surface, which can rebuild to a lower form. Its own record lists a doubt.", "r²SCAN+rVV10": 1.08, "HSE06-D3(BJ)": 0.95, "rev-vdW-DF2": 1.05, "RPBE": 1.3, "ωB97M-V": 1.05}], "agreement": {"margin": 0.03, "all methods but RPBE": {"on_each_member's_sign": {"agree": 2, "disagree": 0}, "on_each_pair's_order": {"agree": 1, "disagree": 0}}, "all methods": {"on_each_member's_sign": {"agree": 2, "disagree": 0}, "on_each_pair's_order": {"agree": 0, "disagree": 0, "too_close_to_tell": 1}}, "HSE06-D3(BJ) against r²SCAN+rVV10": {"on_each_member's_sign": {"agree": 2, "disagree": 0}, "on_each_pair's_order": {"agree": 1, "disagree": 0}, "mean_difference": -0.115, "mean_absolute_difference_as_percent_of_the_mean_size": 10.0, "mean_absolute_difference_in_changes_between_members_as_percent_of_their_mean_size": 20.0}, "rev-vdW-DF2 against r²SCAN+rVV10": {"on_each_member's_sign": {"agree": 2, "disagree": 0}, "on_each_pair's_order": {"agree": 1, "disagree": 0}, "mean_difference": -0.035, "mean_absolute_difference_as_percent_of_the_mean_size": 3.0, "mean_absolute_difference_in_changes_between_members_as_percent_of_their_mean_size": 6.7}, "ωB97M-V against r²SCAN+rVV10": {"on_each_member's_sign": {"agree": 2, "disagree": 0}, "on_each_pair's_order": {"agree": 1, "disagree": 0}, "mean_difference": -0.04, "mean_absolute_difference_as_percent_of_the_mean_size": 3.5, "mean_absolute_difference_in_changes_between_members_as_percent_of_their_mean_size": 13.3}, "RPBE against r²SCAN+rVV10": {"on_each_member's_sign": {"agree": 2, "disagree": 0}, "on_each_pair's_order": {"agree": 0, "disagree": 0, "too_close_to_tell": 1}, "mean_difference": 0.16, "mean_absolute_difference_as_percent_of_the_mean_size": 13.9, "mean_absolute_difference_in_changes_between_members_as_percent_of_their_mean_size": 80.0}}}]}